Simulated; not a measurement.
{"fragment": "H2O", "formula": "H2O", "face": "Ti₅Si₃(0001)", "about": "Part of a network of reactions for the thermal atomic layer deposition of Ti5Si3 on itself. The slab was cut from the crystal at rev-vdW-DF2's lattice (a = 7.444, c = 5.105 Å), and is 7.7 Å thick, with its lowest 53% of atoms held and Si and Ti outermost. In rev-vdW-DF2 it had the lowest surface energy of 13 endings of 3 low-index faces that aren't polar, each in its smallest cell, at chemical potentials midway between those of the film's equilibria with its two neighbouring solids. It's a magnet in rev-vdW-DF2, with up to 0.3 μB on an atom, and the learned potentials that proposed its structures take no spin. In rev-vdW-DF2's tests of this slab with Cl, CO and an adatom, a finer k-mesh than the energies' moved an energy of adsorption by up to 0.005 eV (0.2%), and more held layers by 0.08 eV (3.8%), where the percentages are of those energies' mean size. The moments lie in the slab's held underside, and the calculated crystal has none. They vary by a few μB a cell with the method and the k-mesh, at little cost in energy. r²SCAN+rVV10 would make the clean slab a stronger magnet, and 10 meV an atom lower than without spin, but that state isn't used.", "method": "Plane-wave PAW DFT. rev-vdW-DF2 made the structures and vibrations, from starts that learned potentials proposed, and r²SCAN+rVV10, optB88-vdW and RPBE are single points on those structures. optB88-vdW is close kin to rev-vdW-DF2, so their agreement shows little, and RPBE has no dispersion, so it binds large fragments too weakly. A star marks what is adsorbed. Each fragment is alone in its cell on a clean face, where a film that grows is crowded and rough. Energies are electronic, with no zero-point energy unless they say so. The slab is Ti54Si36, with its lowest 48 atoms held, in a cell of 1.44 nm² by 22.5 Å, with a dipole correction. Its k-mesh is 2×2 shifted for structures and 3×3 shifted for energies, which are extrapolated from a Gaussian smearing of 0.2 eV. Each energy had a search for lower electronic states. rev-vdW-DF2's also tested for a magnet, and the other methods have spin only where it found one. Free molecules and solids were relaxed in rev-vdW-DF2 too, in cells and meshes of their own, and each method has one cutoff for them and the slab. Atoms count as bonded within 1.22 times the sum of their covalent radii plus 0.1 Å, and hollows of different stacking aren't told apart. Wavenumbers are with the slab held still, so by the reduced mass the stretch of a bond to one of its atoms is too low, by up to about half where that atom is much the lighter.", "search": "The learned potential PET-MAD relaxed 32 starts, which were made by docking it at random sites. It then tried 16 changes to the lowest. Another learned potential relaxed 96 more starts. DFT relaxed 4 of the proposed structures.", "known_errors": ["Against 9 binding energies of H, O and small molecules on Ru, Rh and Ir, derived from measurements, the mean absolute error was 0.33 eV (29% of the mean size) in rev-vdW-DF2, 0.49 (43%) in r²SCAN+rVV10, 0.33 (29%) in optB88-vdW and 0.29 (25%) in RPBE. In rev-vdW-DF2, all of them were too strong. RPBE's error is mostly that of NH₃ and two alkanes, which it binds too weakly or not at all. In rev-vdW-DF2, 7 differences between them of over 0.2 eV (0.61 on average) were 25% off, and 100% had the right sign. So rev-vdW-DF2 missed our pass mark (0.2 eV and 25%, with differences under 50% off and 85% right in sign). Trends between faces are barely tested. No measured case had a halogen, a precursor or a large ligand, or was on Mo or a compound.", "A random 75 early fragments were searched again, about three times as hard and from another seed. In rev-vdW-DF2 that found a state over 0.1 eV lower (3% of a mean formation energy) in 6 of them, by at most 0.8 eV. The larger ones among them had had about 50 to 65 starts on PET-MAD, where later ones have 112."], "adsorption_energy_eV": {"reaction": "H2O(g) → H2O*", "rev-vdW-DF2": -0.91, "r²SCAN+rVV10": -1.03, "optB88-vdW": -0.9, "RPBE": -0.52, "range": "0.51 eV, 61% of their mean size (0.13 eV without RPBE)", "signs": "agree"}, "desorption": {"about": "Whole, by detailed balance with an ideal gas, assuming that every collision sticks with no barrier, on 15 sites a nm². It may react sooner. The adsorbate's atoms vibrate harmonically on a rigid slab, with imaginary modes and those under 50 cm⁻¹ raised to that, which understates the entropy of what is loosely bound.", "°C": [200, 300, 400], "rev-vdW-DF2_zero_point_change_on_adsorbing_eV": 0.08, "free_energy_of_adsorption_at_10_Pa_eV": {"rev-vdW-DF2": [0.19, 0.4, 0.61], "r²SCAN+rVV10": [0.06, 0.28, 0.49], "optB88-vdW": [0.19, 0.41, 0.62], "RPBE": [0.58, 0.79, 1.0]}, "log10_rate_constant_per_s": {"rev-vdW-DF2": [6.3, 7.8, 8.8], "r²SCAN+rVV10": [5.0, 6.7, 7.8], "optB88-vdW": [6.3, 7.8, 8.8], "RPBE": [10.4, 11.2, 11.7], "range": [5.4, 4.5, 3.9], "range_without_RPBE": [1.3, 1.1, 1.0]}}, "in_rev-vdW-DF2": {"bonded": "O to 1 Ti", "bonds_to_the_slab_Å": {"O1–Ti(s)": [2.19]}, "own_bonds_Å": {"O1–H2": 0.98, "O1–H3": 0.98}, "bader_charge_e": 0.0, "bader_charges_e": {"O1": -1.16, "H2": 0.58, "H3": 0.58}, "work_function_eV": {"clean": 4.54, "with_it": 4.12}, "d_band_centre_of_the_bonded_atoms_when_clean_eV": 0.95, "moment_of_the_cell_μB": {"clean": 2.07, "with_it": 1.77}, "largest_move_of_a_slab_atom_Å": 0.17, "wavenumbers_cm-1": "89 95 149 279 452 538 1538 3567 3665", "poses_and_their_eV_above_it_on_the_structures_mesh": [["O to 1 Ti", 0.0], ["O to 1 Ti", 0.04], ["O to 2 Ti", 0.18]], "structure_Å": "O1 0.00 0.00 2.15; H2 0.77 -0.54 2.41; H3 -0.80 -0.50 2.40; Ti(s) 0.01 0.21 -0.04"}, "doubts": ["Some of these results are doubtful; see the notes after them."], "notes_on_the_results": {"doubts": ["It has no spin in r²SCAN+rVV10, which would make the slab a stronger magnet. Its energy includes rev-vdW-DF2's change with spin less the clean slab's, of -0.01 eV.", "It had the program's warning on its electronic state: unconfirmed state."]}, "run_times": ["a search for a fragment's poses with the learned potential PET-MAD (93 atoms): 292 s on 16 vCPUs (AMD EPYC).", "relaxations with a learned potential, and not DFT (93 atoms): 15 s on one shared H100.", "rev-vdW-DF2 relaxation of a slab, 5 runs (90 to 93 atoms): 360 to 1,415 s each on 16 vCPUs (AMD EPYC, Intel Xeon).", "rev-vdW-DF2 single point on a slab, with a search for lower electronic states, 5 runs (90 to 93 atoms): 57 to 4,075 s each on 16 vCPUs (AMD EPYC, Intel Xeon).", "r²SCAN+rVV10 single point on a slab, with a search for lower electronic states, 2 runs (90 to 93 atoms): 139 to 187 s each on 16 vCPUs (AMD EPYC).", "optB88-vdW single point on a slab, with a search for lower electronic states, 2 runs (90 to 93 atoms): 1,603 to 2,660 s each on 16 vCPUs (AMD EPYC, Intel Xeon).", "RPBE single point on a slab, with a search for lower electronic states, 2 runs (90 to 93 atoms): 799 to 1,220 s each on 16 vCPUs (AMD EPYC).", "rev-vdW-DF2 force constants of an adsorbate by finite differences in the DFT code (93 atoms): 1,893 s on 16 vCPUs (Intel Xeon)."]}